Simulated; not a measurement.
{"formula": "NbCo2", "space_group": "Fd-3m", "property": "relaxed structure and ground state", "method": {"name": "revPBE+D3", "program": "dft", "in_general": "The crystal is relaxed with density functional theory in a plane-wave PAW code, using revPBE+D3, with spin. That is revPBE, a GGA functional, with the D3(BJ) correction for dispersion forces. DFT starts from a learned potential's guess (PET-MAD or PET-OMat) where that lies near the starting structure, and from the starting structure too where the guess goes far. A few collinear magnetic orders are tried wherever a moment survives, and the relaxation keeps the starting symmetry unless such an order lowers it. All this is at 0 K, for perfectly ordered crystals, without zero-point energy, spin–orbit coupling or a Hubbard U."}, "structure": {"origin_choice": 2, "cell": {"a": 6.63}, "sites": [["Nb", "8a", 0.125, 0.125, 0.125], ["Co", "16d", 0.5, 0.5, 0.5]], "relaxed_in": "revPBE+D3", "starting_structure": "a measured one from the Crystallography Open Database", "before_relaxation": {"space_group": "Fd-3m", "origin_choice": 2, "cell": {"a": 6.774}, "sites": [["Nb", "8a", 0.125, 0.125, 0.125], ["Co", "16d", 0.5, 0.5, 0.5]]}}, "values": {"volume_Å3_per_atom": 12.14, "density_g_per_cm3": 9.61, "formation_energy_eV_per_atom": -0.188, "band_gap_eV": 0.0, "magnetic_order": "none"}, "measured": ["Measured at an unlisted temperature: a = 6.774 Å (Pargeter and Hume-Rothery, Journal of the Less-Common Metals 12, 366, 1967; COD 1525052). The relaxed volume is 6.2% smaller."], "notes_on_the_results": {"notes": ["Relaxed NbCo₂: space group Fd-3m, 6 atoms in the primitive cell, 12.14 Å³ per atom, 9.61 g/cm³", "Neighbours: Nb has 12 Co at 2.75 Å and 4 Nb at 2.87 Å. Co has 6 Co at 2.34 Å and 6 Nb at 2.75 Å [icosahedron].", "Formation energy: −0.188 eV per atom, from bcc Nb (space group Im-3m) and ferromagnetic hcp Co (space group P6_3/mmc).", "Magnetism: no moments. No lower state came from starting with parallel or opposed spins. The first, coarse run had moments, which died in the relaxation.", "Band gap (revPBE+D3): none, so it is a metal. The density of states at the Fermi level, averaged over about 0.1 eV, is 1.49 per eV per atom."]}, "run_times": {"this_calculation": ["revPBE+D3 single point, 11 runs: from 3 s (6 atoms, 5×5×5 k-mesh, spin-polarised) to 44 s (12 atoms, 256 k-points, spin-polarised, light settings) on 4 vCPUs, summing to 2.5 min.", "revPBE+D3 relaxation, 2 runs (6 atoms, 8×8×8 k-mesh, spin-polarised, 6 steps): 8 to 23 s each on 4 vCPUs (AMD EPYC).", "revPBE+D3 single point with band energies (6 atoms, 9×9×9 k-mesh, bands at 108 k-points): 10 s on 4 vCPUs (AMD EPYC).", "s-dftd3, D3 dispersion energies at several volumes (6 atoms): 1 s on 4 vCPUs (AMD EPYC).", "Together these used 13 vCPU-minutes."]}}